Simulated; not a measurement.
{"formula": "MgP4", "space_group": "P2_1/c", "property": "point defect", "of": {"defect": "S on P's site", "site": ["P", "4e", 0.2536, 0.206, 0.7536]}, "method": {"name": "r²SCAN supercell at one k-point, searched from several starting structures in PBEsol, corrected for its size, and set against HSE06's band edges", "program": "VASP 6.6.1, with our DFT code for the band edges and the permittivity, and pydefect 0.10.1 for the correction"}, "notes": ["Charges from +1 to −1 were calculated, in a supercell of 50 atoms whose images lie 9.8 Å apart. There, at one mean-value k-point, away from Γ, VASP relaxed twelve defect structures with PBEsol, and then, with r²SCAN, the best at each charge that the defect held. A relaxation stops, often at its first step in the second functional, once it is predicted to gain under 4 meV more in the first or 8 meV in the second, and that gain is counted. One that runs out of steps may have up to 50 meV left. The size correction (after Kumagai and Oba) uses a static permittivity of 10.6 to 13.1 by axis. Of two sites it is on the one that is lowest at a charge of +1, by 0.84 eV in PBEsol. Its other charges were started only there, and on another site its levels may differ."], "caution": "Some of these results are doubtful; see the notes after them.", "structure": {"cell": {"a": 5.176, "b": 5.104, "c": 7.56, "beta": 98.76}, "sites": [["Mg", "2a", 0, 0, 0], ["P", "4e", 0.2536, 0.206, 0.7536], ["P", "4e", 0.3975, 0.6086, 0.0994]], "relaxed_in": "r²SCAN", "starting_structure": "a measured one from the Crystallography Open Database"}, "values": {"host_band_gap_eV": 1.2, "stable_charges": [1, 0, -1], "transition_levels": [{"charges": "+1/0", "above_valence_band_eV": 1.03, "below_conduction_band_eV": 0.17}, {"charges": "0/-1", "above_valence_band_eV": 1.17, "below_conduction_band_eV": 0.03}], "formation_energy_with_fermi_level_at_valence_band_top_eV": {"+1": 0.7, "0": 1.73, "-1": 2.9}, "formation_energy_with_fermi_level_in_mid_gap_eV": 1.3, "growth_for_these_energies": {"favours_the_defect": "most", "chemical_potentials_from_elements_at_0_K_eV": {"S": -1.36, "P": 0.0}, "in_equilibrium_with": ["elemental P", "solid MgS from the Materials Project"]}, "unpaired_electrons": {"+1": 0, "0": 1, "-1": 0}, "capture_of_a_carrier": {"charge_before": 0, "captures": "hole", "zero_phonon_line_eV": 1.03, "relaxation_energy_eV": 0.58, "mean_phonon_energy_meV": 25, "huang_rhys_factor": 23.6, "classical_barrier_to_nonradiative_capture_eV": 0.09, "emission_peak_if_radiative_eV": 0.45, "emission_width_at_300_K_eV": 0.42}}, "ground_state": {"method": "r²SCAN", "program": "our DFT code", "energy_above_hull_meV_per_atom": 0, "magnetic_order": "none"}, "notes_on_the_results": {"notes": ["Aligned by the mean electrostatic potential, HSE06's valence-band top lies 0.30 eV below r²SCAN's, and its conduction-band bottom 0.13 eV above r²SCAN's, whose gap is 0.78 eV with the supercell's settings. Unless it is said below, a deep level stays put while those edges move, so its depth changes by that edge's shift.", "At a charge of +1, it has 2 P at 2.17 to 2.20 Å and 2 Mg at 2.70 to 2.77 Å, where P had 2 P at 2.18 Å and 2 Mg at 2.62 to 2.65 Å. At a charge of 0, with one unpaired electron and 74% of the atoms' spin on one P and one S, it has 1 P at 2.12 Å and 2 Mg at 2.56 to 2.65 Å, where P had 2 P at 2.18 Å and 2 Mg at 2.62 to 2.65 Å (of which 1 P is now 2.66 Å away). At a charge of −1, it has 1 P at 2.09 Å and 2 Mg at 2.48 to 2.60 Å, where P had 2 P at 2.18 Å and 2 Mg at 2.62 to 2.65 Å (of which 1 P is now 3.07 Å away), and lies 0.4 Å off the site.", "At a charge of 0 the defect can capture a hole from the valence-band top, which frees 1.03 eV. The atoms then move, by 2.4 amu^½ Å in mass-weighted distance, and give 0.58 eV to phonons, so the emission peaks at 0.45 eV. Of that relaxation, 0.03 eV is the correction for the cell's size, mostly for the ions' polarisation beyond it. The motion and its forces are only those within the cell. By the forces that set off that motion, the phonons' mean energy is 25 meV, and so the Huang–Rhys factor is 24. That makes the band 0.28 eV wide at half its height in the cold, and 0.42 eV at 300 K. The two states' parabolas cross 0.09 eV up, which is the classical barrier to capture without light. Any error in HSE06's gap passes into these energies. Stiff modes rule the phonons' mean energy, so the Huang–Rhys factor is a lower bound. In our tests in GaN, this method's emission peaks were 0.15 to 0.9 eV too low.", "The level (0/−1) lies inside r²SCAN's own conduction band, and would leave the gap if it moved with that edge to HSE06's. The level (0/−1) lies so near the conduction-band bottom that the charge −1 may not be stable. The charge 0 is stable by only 0.07 eV, which is within this method's error, so it may not be stable at all. Only the nearest neighbours are listed, so longer bonds may be left out.", "The remaining notes are on the crystal's structure and ground state.", "At its size, the gap in r²SCAN is typically 20 to 40% too narrow, by our tests, and can be under half the real one."], "on_the_method": {"known_error": "Twenty donors' levels were 0.15 eV from measured ones on average, but the seven deeper than 0.1 eV were 0.4 off and the worst 1.4; formation energies were 0.5 eV off for Schottky and Frenkel pairs, nearly all in halides, and a like calculation of neutral oxygen vacancies was 0.8 eV off."}}, "run_times": {"this_property": ["Our DFT code, r²SCAN single point (10 atoms, 48 k-points): 5 s on 4 vCPUs (Intel Xeon 6975P-C).", "Our DFT code, HSE06 single point with band energies (10 atoms, 90 k-points, bands at 1 k-point): 37 s on 16 vCPUs (Intel Xeon).", "Our DFT code, r²SCAN single point with band energies (10 atoms, 96 k-points, bands at 4 k-points): 9 s on 4 vCPUs (Intel Xeon).", "Our DFT code, r²SCAN DFPT Γ-point phonons, permittivity and Born charges with their ground state (10 atoms, 120 k-points, further k-points of its own for the field's response): 48 s on 16 vCPUs (AMD EPYC).", "pydefect, finite-size charge corrections, 13 runs: 2 to 3 s each on 4 vCPUs (AMD EPYC), summing to 33 s.", "Its runs, timed or not, include those on the perfect crystal, and any on an element, but not those behind its hull of competing phases."]}}